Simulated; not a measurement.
{"material": "amorphous SiO₂/largely crystalline HfO₂ with an oxide layer of 50% Dy and 50% Ge", "family": "dipole layers between amorphous silica and largely crystalline hafnia", "design": {"dopant": "Ge", "codopant": "Dy", "share": 50}, "added_cations_1e14_per_cm2": {"Dy": 3.63, "Ge": 3.63}, "method": "Learned potentials made this structure. NEP89 quenched the two films, and PET-MAD relaxed them, and then, with every mass set to 25 u, melted the middle of the stack at 5000 K, held it at 3200 K for 4.5 ps, cooled it to 1400 K in 9 ps and then to 100 K, and relaxed it. r²SCAN in our DFT code at 500 eV (PAW, Γ point, dipole correction) then relaxed it for up to 12 steps, towards 0.12 eV/Å. Atoms tagged 0 stayed where the potentials put them, and those tagged 2 moved as one body. The undoped stacks' and crystalline oxides' values were calculated beforehand in our DFT code, with the same PAW files. A threshold shift is the vacuum step of a blank, which is the same stack with a layer of HfO₂, less this stack's. The learned potential is poor for open 4f shells, so it melted Y in place of Dy, and only the DFT relaxation tells the two apart. There Dy is trivalent, with its 4f electrons held in the core, so their levels are left out of the gap.", "check_against_measurements": "This method missed its check: for six elements, differences between mean shifts were 0.32 V off, where 0.25 was allowed and predicting no change gives 0.44. That supports a large change's direction, and not its size. The other quantities are unchecked. Measured with Dy alone, in other stacks: about −0.25 V from a 1 nm cap, of which an unknown share reached the interface (Van Elshocht et al., Journal of Vacuum Science and Technology B 27, 209, 2009). No measured shift was compared for Ge.", "limits": "There is no silicon channel, gate metal or fixed charge, and the layer was put at the interface by hand. The potentials have no explicit long-range electrostatics. PET-MAD's energies favour large dipoles more than r²SCAN's do, so it probably exaggerates differences between layers. The slab's free faces can set its gap. The melt's height is fixed by an assumed volume for each oxide, which the added thickness mostly repeats.", "note": "This is one small glass. Its step scatters from glass to glass by 0.6 to 1.2 V, depending on the layer, so only the mean of many is a prediction. A state's shares are as our DFT code divides it among the atoms, and another division would give other shares.", "caution": "Some of these results are doubtful; see the notes after them.", "zero_of_the_shifts": "The blank only adds HfO₂ to HfO₂, which should shift nothing, yet its vacuum step lies 0.26 ± 0.05 V from that of the stack with no layer, for an unknown cause. So the zero of these shifts is unsure by about that much, and those from the blank were mostly more negative than the measured ones. This layer's mean shift is negative from the blank and positive from the stack with no layer, so the calculation doesn't show which way it moves a threshold.", "threshold_shift_of_all_cells_V": {"mean": -0.188, "standard_error": 0.068, "cells": 127, "mean_from_the_stack_with_no_layer": 0.074}, "r2SCAN": {"vacuum_step_hafnia_less_silica_eV": -1.173, "slab_gap_eV": 4.431, "highest_filled_state_shares": {"O": 0.95, "Si": 0.01, "Hf": 0.05, "Dy": 0.0, "Ge": 0.0}, "lowest_empty_state_shares": {"O": 0.41, "Si": 0.0, "Hf": 0.58, "Dy": 0.0, "Ge": 0.01}, "threshold_shift_V": -0.445, "largest_force_left_eV_per_angstrom": 0.518, "dopants": {"Dy": {"effective_coordination_number": 5.01, "oxygen_bond_angstrom": 2.238, "share_of_its_oxygens_on_Si": 0.18, "share_of_its_oxygens_on_Hf": 0.65}, "Ge": {"effective_coordination_number": 4.34, "oxygen_bond_angstrom": 1.794, "share_of_its_oxygens_on_Si": 0.28, "share_of_its_oxygens_on_Hf": 0.56}}, "Si_O_Si_bridges": 43, "oxygens_on_one_Si": 10, "O_O_bonds": 0}, "structure_from_the_learned_potentials": {"cell_angstrom": [10.5, 10.5, 29.0], "elements": "O O O O O O Si Si O Si Si O Si Si O O O Si O O O O O Si O Si O O O O O O Si O O Si Si Si O Si O O O O Si O O O Si O O Si Si Si O Si O O O Si O Si O O O Si O O O Si O O O Hf O Hf O O Hf O O O O O Hf Hf O O O O O O Hf O Hf O O O O Hf O O O O O O Hf Hf Hf Hf O O Hf O O O Hf Hf O O O Hf O O O Hf Hf Hf O Hf O O O Hf Hf O O Hf O O O O O Hf Dy O O Ge O O O Ge Ge O Dy Dy O O O O O O Dy Ge O O", "tags": "0100101101011100000011111000011001011101100101010000111000100011111111112112211222121222121121121111222111121211222221222121222221211211121121111111111111111111111111", "positions_angstrom": [[6.141, 8.973, 7.301], [0.021, 3.761, 12.312], [9.391, 1.949, 9.06], [10.166, 5.298, 6.254], [0.913, 7.705, 9.798], [6.963, 2.756, 8.413], [8.366, 3.208, 9.167], [9.342, 9.695, 12.518], [1.742, 6.793, 5.482], [5.176, 8.512, 9.936], [8.683, 5.002, 6.861], [8.941, 0.192, 11.233], [6.91, 2.714, 14.518], [2.375, 8.313, 12.62], [5.403, 3.307, 6.455], [3.148, 7.397, 7.659], [1.824, 9.548, 7.984], [3.17, 6.574, 6.255], [3.683, 3.306, 8.433], [4.172, 9.455, 9.05], [5.724, 9.386, 11.214], [4.836, 3.086, 10.82], [9.968, 5.833, 10.861], [3.434, 2.902, 10.005], [6.471, 7.611, 9.401], [0.199, 6.823, 6.005], [8.494, 9.266, 6.577], [4.538, 7.1, 5.526], [6.724, 8.22, 5.005], [3.03, 1.318, 10.16], [4.02, 0.502, 12.493], [7.877, 6.436, 6.639], [0.592, 8.653, 8.571], [2.309, 3.757, 10.845], [10.077, 9.801, 9.054], [9.035, 0.386, 9.597], [0.262, 7.198, 11.168], [4.869, 9.653, 12.578], [7.638, 0.006, 8.815], [9.307, 4.591, 11.649], [5.81, 3.306, 15.559], [3.407, 5.007, 6.506], [8.854, 4.558, 8.434], [1.594, 7.006, 12.087], [5.357, 8.448, 5.944], [8.285, 5.21, 12.771], [4.016, 9.436, 6.286], [2.071, 9.618, 11.619], [8.147, 7.855, 5.795], [7.968, 3.675, 6.175], [6.979, 1.038, 6.467], [7.304, 10.127, 7.288], [2.63, 0.655, 11.605], [5.637, 6.208, 9.67], [5.693, 9.489, 13.968], [4.506, 4.257, 7.422], [0.11, 7.644, 7.407], [5.345, 5.358, 8.335], [8.064, 9.349, 13.538], [3.329, 9.028, 7.734], [9.567, 7.525, 5.027], [6.842, 2.643, 6.803], [8.371, 3.616, 10.736], [10.435, 10.252, 13.532], [4.024, 8.242, 12.634], [7.104, 10.024, 14.705], [4.365, 7.088, 10.267], [1.74, 0.029, 18.417], [6.34, 5.345, 10.848], [1.598, 3.328, 12.296], [9.739, 8.263, 11.839], [1.603, 1.691, 12.263], [10.372, 3.613, 23.993], [1.263, 2.382, 16.288], [2.878, 9.124, 16.534], [10.37, 10.303, 22.467], [5.12, 9.185, 22.18], [6.783, 5.339, 20.22], [3.21, 9.159, 18.706], [5.12, 6.463, 21.981], [5.121, 3.934, 22.171], [6.868, 3.614, 23.99], [9.457, 5.853, 17.892], [8.62, 9.188, 22.175], [5.082, 1.158, 19.873], [6.87, 5.052, 22.461], [10.372, 6.419, 23.933], [10.368, 1.17, 23.944], [6.453, 2.392, 19.172], [1.619, 9.184, 22.176], [8.826, 8.526, 18.665], [10.307, 2.67, 20.245], [1.619, 7.711, 23.564], [10.335, 0.097, 20.191], [1.83, 6.53, 19.943], [8.621, 3.938, 22.179], [2.277, 6.202, 16.003], [5.034, 10.224, 18.428], [1.865, 5.082, 18.477], [7.064, 9.502, 18.28], [5.128, 1.212, 21.983], [8.62, 6.466, 21.978], [3.367, 8.859, 23.995], [6.468, 7.794, 19.224], [0.293, 4.134, 16.481], [8.552, 0.448, 18.222], [5.06, 6.422, 19.722], [1.62, 2.464, 23.569], [10.353, 9.71, 18.069], [5.119, 7.712, 23.567], [5.001, 5.124, 13.134], [3.472, 7.8, 20.234], [10.372, 5.05, 22.461], [3.371, 6.417, 23.937], [1.624, 6.461, 21.978], [10.368, 8.861, 23.992], [3.37, 10.298, 22.466], [0.298, 6.391, 16.451], [6.869, 6.42, 23.936], [6.87, 8.862, 23.993], [8.621, 1.218, 21.984], [1.497, 1.372, 19.901], [1.622, 3.931, 22.175], [8.645, 3.217, 18.397], [3.371, 3.611, 23.992], [3.371, 5.049, 22.462], [8.619, 7.716, 23.563], [5.122, 2.466, 23.566], [3.373, 1.169, 23.936], [8.538, 1.642, 19.796], [1.616, 1.211, 21.986], [4.092, 7.372, 17.911], [0.116, 8.464, 16.395], [6.87, 10.304, 22.468], [10.409, 4.089, 18.656], [6.913, 0.093, 20.292], [3.424, 5.206, 20.369], [8.62, 2.465, 23.57], [10.016, 6.051, 14.708], [10.458, 5.491, 20.298], [6.874, 1.171, 23.944], [7.234, 6.008, 15.181], [3.294, 0.084, 20.38], [1.112, 9.975, 15.143], [6.746, 3.85, 17.604], [2.136, 1.136, 15.026], [4.854, 4.828, 18.227], [5.705, 4.079, 11.935], [2.344, 3.857, 13.609], [8.335, 3.439, 14.973], [4.613, 6.803, 15.172], [3.294, 3.96, 18.425], [3.45, 7.503, 16.257], [1.201, 2.527, 18.269], [6.068, 6.969, 13.685], [3.774, 4.596, 14.992], [7.105, 9.424, 16.192], [7.167, 1.125, 14.694], [3.116, 3.335, 16.74], [1.221, 8.03, 18.799], [3.481, 2.535, 19.487], [6.58, 2.932, 12.932], [8.482, 6.712, 19.739], [8.576, 5.138, 14.525], [2.03, 8.49, 14.147], [0.082, 0.654, 16.532]]}, "structure_after_r2SCAN": {"cell_angstrom": [10.5, 10.5, 29.0], "elements": "O O O O O O Si Si O Si Si O Si Si O O O Si O O O O O Si O Si O O O O O O Si O O Si Si Si O Si O O O O Si O O O Si O O Si Si Si O Si O O O Si O Si O O O Si O O O Si O O O Hf O Hf O O Hf O O O O O Hf Hf O O O O O O Hf O Hf O O O O Hf O O O O O O Hf Hf Hf Hf O O Hf O O O Hf Hf O O O Hf O O O Hf Hf Hf O Hf O O O Hf Hf O O Hf O O O O O Hf Dy O O Ge O O O Ge Ge O Dy Dy O O O O O O Dy Ge O O", "tags": "0100101101011100000011111000011001011101100101010000111000100011111111112112211222121222121121121111222111121211222221222121222221211211121121111111111111111111111111", "positions_angstrom": [[6.141, 8.973, 7.301], [-0.117, 3.671, 12.327], [9.391, 1.949, 9.06], [10.166, 5.298, 6.254], [0.74, 7.668, 9.822], [6.963, 2.756, 8.413], [8.36, 3.215, 9.192], [9.21, 9.846, 12.439], [1.742, 6.793, 5.482], [5.197, 8.489, 9.892], [8.683, 5.002, 6.861], [8.848, 0.326, 11.171], [6.474, 2.8, 14.454], [2.211, 8.493, 12.502], [5.403, 3.307, 6.455], [3.148, 7.397, 7.659], [1.824, 9.548, 7.984], [3.17, 6.574, 6.255], [3.683, 3.306, 8.433], [4.172, 9.455, 9.05], [5.734, 9.355, 11.162], [4.558, 3.42, 10.918], [9.746, 5.874, 11.06], [3.31, 3.012, 9.98], [6.512, 7.62, 9.348], [0.199, 6.823, 6.005], [8.494, 9.266, 6.577], [4.538, 7.1, 5.526], [6.724, 8.22, 5.005], [3.041, 1.404, 10.103], [3.98, 0.455, 12.398], [7.877, 6.436, 6.639], [0.592, 8.653, 8.571], [2.027, 3.789, 10.648], [10.077, 9.801, 9.054], [9.034, 0.404, 9.559], [0.018, 7.274, 11.211], [4.769, 9.559, 12.448], [7.638, 0.006, 8.815], [9.148, 4.564, 11.797], [5.267, 3.456, 15.329], [3.407, 5.007, 6.506], [8.854, 4.558, 8.434], [1.304, 7.195, 12.204], [5.357, 8.448, 5.944], [8.23, 5.031, 13.068], [4.016, 9.436, 6.286], [1.923, 9.741, 11.441], [8.147, 7.855, 5.795], [7.968, 3.675, 6.175], [6.979, 1.038, 6.467], [7.304, 10.127, 7.288], [2.616, 0.719, 11.515], [5.697, 6.216, 9.64], [5.576, 9.354, 13.839], [4.506, 4.257, 7.422], [0.11, 7.644, 7.407], [5.345, 5.358, 8.335], [7.965, 9.675, 13.508], [3.329, 9.028, 7.734], [9.567, 7.525, 5.027], [6.842, 2.643, 6.803], [8.306, 3.617, 10.76], [10.404, 10.397, 13.317], [3.815, 8.254, 12.383], [6.837, 10.15, 14.578], [4.395, 7.059, 10.187], [1.327, 0.519, 18.057], [6.433, 5.371, 10.799], [1.475, 3.399, 12.158], [9.466, 8.376, 11.776], [1.656, 1.78, 12.228], [9.919, 4.116, 23.637], [0.862, 2.834, 15.891], [2.612, 9.562, 16.283], [9.917, 10.807, 22.112], [4.668, 9.689, 21.824], [6.327, 5.817, 19.912], [2.798, 9.625, 18.402], [4.667, 6.967, 21.625], [4.668, 4.437, 21.815], [6.416, 4.118, 23.634], [9.236, 6.381, 17.609], [8.167, 9.692, 21.819], [4.642, 1.638, 19.53], [6.417, 5.556, 22.105], [9.92, 6.923, 23.577], [9.915, 1.674, 23.588], [6.048, 2.849, 18.908], [1.166, 9.687, 21.82], [8.453, 9.028, 18.446], [9.894, 3.174, 19.95], [1.167, 8.215, 23.208], [9.919, 0.61, 19.824], [1.376, 7.03, 19.587], [8.168, 4.442, 21.823], [1.939, 6.67, 15.649], [4.636, 10.684, 18.116], [1.363, 5.582, 18.075], [6.665, 9.937, 18.061], [4.675, 1.716, 21.628], [8.167, 6.969, 21.622], [2.914, 9.363, 23.639], [6.062, 8.248, 18.944], [-0.409, 4.508, 15.82], [8.116, 0.973, 17.875], [4.633, 6.892, 19.385], [1.167, 2.968, 23.213], [9.904, 10.276, 17.765], [4.667, 8.216, 23.211], [5.114, 5.437, 13.156], [3.019, 8.263, 19.938], [9.92, 5.554, 22.105], [2.918, 6.92, 23.581], [1.172, 6.964, 21.623], [9.916, 9.364, 23.636], [2.917, 10.801, 22.11], [-0.016, 7.069, 16.208], [6.417, 6.924, 23.58], [6.418, 9.365, 23.637], [8.168, 1.722, 21.628], [1.086, 1.883, 19.535], [1.169, 4.435, 21.819], [8.181, 3.808, 18.166], [2.919, 4.114, 23.636], [2.918, 5.553, 22.106], [8.167, 8.219, 23.207], [4.669, 2.97, 23.21], [2.92, 1.672, 23.58], [8.068, 2.164, 19.47], [1.164, 1.715, 21.63], [3.658, 7.798, 17.651], [-0.216, 9.041, 16.104], [6.418, 10.807, 22.112], [9.966, 4.571, 18.406], [6.482, 0.564, 19.962], [2.951, 5.648, 19.946], [8.168, 2.969, 23.214], [9.327, 6.701, 14.698], [10.024, 5.96, 19.996], [6.422, 1.674, 23.588], [7.086, 5.755, 15.619], [2.847, 0.576, 20.03], [1.025, 10.382, 14.98], [6.299, 4.253, 17.184], [1.965, 1.591, 14.9], [4.447, 5.288, 17.875], [5.631, 4.296, 11.944], [2.198, 4.123, 13.39], [7.845, 3.361, 15.148], [4.476, 7.111, 15.097], [2.862, 4.511, 18.137], [3.166, 7.921, 15.924], [0.664, 3.009, 17.874], [6.343, 7.016, 14.072], [3.519, 4.987, 14.774], [6.876, 9.489, 16.037], [6.529, 1.198, 14.646], [2.61, 3.876, 16.471], [0.809, 8.514, 18.43], [3.014, 3.011, 19.121], [6.36, 3.007, 12.849], [8.045, 7.134, 19.384], [8.602, 5.021, 14.888], [2.045, 8.879, 14.037], [-0.263, 1.134, 16.127]]}, "notes_on_the_results": {"known_limit": "Where our DFT code holds a lanthanide's 4f shell in the core, it uses pslibrary's PAW files with an added f projector. That projector was set by agreement with VASP, so a repeat in VASP isn't wholly independent. "}, "run_times": ["melt and quench of 2 cells with the learned potential PET-MAD, 64 runs (166 atoms): 1,964 to 5,375 s each on 4 vCPUs (AMD EPYC, Intel Xeon).", "r²SCAN relaxation in our DFT code, 128 runs (166 atoms): 105 to 1,311 s each on 16 vCPUs (AMD EPYC, Intel Xeon).", "HSE06 single point in our DFT code, 4 runs (166 atoms): 472 to 553 s each on 16 vCPUs (AMD EPYC)."]}